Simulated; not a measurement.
{"material": "amorphous SiO₂/largely crystalline HfO₂ with an oxide layer of 50% Dy and 50% Y", "family": "dipole layers between amorphous silica and largely crystalline hafnia", "design": {"dopant": "Dy", "codopant": "Y", "share": 50}, "added_cations_1e14_per_cm2": {"Dy": 3.63, "Y": 3.63}, "method": "Learned potentials made this structure. NEP89 quenched the two films, and PET-MAD relaxed them, and then, with every mass set to 25 u, melted the middle of the stack at 5000 K, held it at 3200 K for 4.5 ps, cooled it to 1400 K in 9 ps and then to 100 K, and relaxed it. r²SCAN in our DFT code at 500 eV (PAW, Γ point, dipole correction) then relaxed it for up to 12 steps, towards 0.12 eV/Å. Atoms tagged 0 stayed where the potentials put them, and those tagged 2 moved as one body. The undoped stacks' and crystalline oxides' values were calculated beforehand in our DFT code, with the same PAW files. A threshold shift is the vacuum step of a blank, which is the same stack with a layer of HfO₂, less this stack's. The learned potential is poor for open 4f shells, so it melted Y in place of Dy, and only the DFT relaxation tells the two apart. There Dy is trivalent, with its 4f electrons held in the core, so their levels are left out of the gap.", "check_against_measurements": "This method missed its check: for six elements, differences between mean shifts were 0.32 V off, where 0.25 was allowed and predicting no change gives 0.44. That supports a large change's direction, and not its size. The other quantities are unchecked. Measured with Dy alone, in other stacks: about −0.25 V from a 1 nm cap, of which an unknown share reached the interface (Van Elshocht et al., Journal of Vacuum Science and Technology B 27, 209, 2009). Measured with Y alone, in other stacks: −0.14 V for 0.1 nm of its oxide, and −0.22 V for 0.7 nm (Zheng et al., IEEE Transactions on Electron Devices, 2022).", "limits": "There is no silicon channel, gate metal or fixed charge, and the layer was put at the interface by hand. The potentials have no explicit long-range electrostatics. PET-MAD's energies favour large dipoles more than r²SCAN's do, so it probably exaggerates differences between layers. The slab's free faces can set its gap. The melt's height is fixed by an assumed volume for each oxide, which the added thickness mostly repeats.", "note": "This is one small glass. Its step scatters from glass to glass by 0.6 to 1.2 V, depending on the layer, so only the mean of many is a prediction. A state's shares are as our DFT code divides it among the atoms, and another division would give other shares.", "caution": "Some of these results are doubtful; see the notes after them.", "zero_of_the_shifts": "The blank only adds HfO₂ to HfO₂, which should shift nothing, yet its vacuum step lies 0.26 ± 0.05 V from that of the stack with no layer, for an unknown cause. So the zero of these shifts is unsure by about that much, and those from the blank were mostly more negative than the measured ones.", "threshold_shift_of_all_cells_V": {"mean": -0.301, "standard_error": 0.07, "cells": 128, "mean_from_the_stack_with_no_layer": -0.036}, "r2SCAN": {"vacuum_step_hafnia_less_silica_eV": -1.383, "slab_gap_eV": 4.056, "highest_filled_state_shares": {"O": 0.95, "Si": 0.01, "Hf": 0.03, "Y": 0.01, "Dy": 0.0}, "lowest_empty_state_shares": {"O": 0.39, "Si": 0.0, "Hf": 0.59, "Y": 0.0, "Dy": 0.01}, "threshold_shift_V": -0.21, "largest_force_left_eV_per_angstrom": 0.036, "dopants": {"Dy": {"effective_coordination_number": 5.25, "oxygen_bond_angstrom": 2.285, "share_of_its_oxygens_on_Si": 0.57, "share_of_its_oxygens_on_Hf": 0.43}, "Y": {"effective_coordination_number": 4.81, "oxygen_bond_angstrom": 2.247, "share_of_its_oxygens_on_Si": 0.55, "share_of_its_oxygens_on_Hf": 0.4}}, "Si_O_Si_bridges": 39, "oxygens_on_one_Si": 18, "O_O_bonds": 0}, "structure_from_the_learned_potentials": {"cell_angstrom": [10.5, 10.5, 29.0], "elements": "O O O Si O Si O Si O O O Si Si O Si O Si O O Si O O O Si Si O O O Si Si O Si O Si O Si O Si O Si O O Si O Si O O O O Si O O O O O O O O O O Si O Si O Si O O O O O Si O O O O O Hf O Hf Hf Hf Hf O O O O Hf O O Hf O O Hf O O Hf O O Hf O O O Hf O O O O Hf O Hf Hf O O O Hf O Hf O Hf O Hf O O Hf O O O O O O O O O O Hf Hf O Hf O Hf O O Hf O O Y O O O O Dy Y Dy O O Y Y O O O Dy O O Dy", "tags": "00010110010111000001011011011100011010101001101101001010110000110101000111112111221121212222221222112111212122122211121211122221211211212212211211111111111111111111", "positions_angstrom": [[5.747, 2.725, 7.536], [1.735, 3.892, 5.567], [0.318, 4.396, 7.714], [6.302, 2.994, 9.005], [6.294, 5.914, 7.396], [3.488, 3.478, 10.419], [2.472, 3.974, 9.251], [0.259, 4.372, 6.086], [9.318, 0.576, 5.305], [0.291, 1.258, 13.501], [5.131, 6.697, 5.3], [0.236, 8.079, 11.789], [1.079, 4.775, 9.102], [0.764, 9.671, 15.175], [8.843, 1.992, 5.966], [10.344, 5.91, 5.683], [7.461, 5.685, 8.498], [9.013, 8.357, 5.945], [1.593, 8.544, 7.669], [6.2, 9.628, 11.267], [6.5, 4.325, 5.345], [5.661, 9.166, 9.774], [10.303, 9.416, 12.68], [5.953, 2.95, 5.947], [1.63, 7.936, 9.182], [6.983, 8.25, 11.814], [3.918, 0.04, 8.532], [0.126, 4.363, 10.327], [3.362, 4.433, 13.12], [4.286, 8.982, 8.905], [9.634, 3.344, 5.476], [9.035, 6.769, 6.147], [1.346, 0.962, 8.338], [4.114, 2.989, 16.346], [8.663, 2.642, 11.574], [6.416, 5.857, 5.766], [0.518, 8.481, 10.235], [2.049, 9.017, 6.187], [7.055, 1.713, 9.593], [10.226, 0.905, 8.369], [7.161, 6.285, 10.021], [4.352, 7.884, 7.639], [3.193, 3.701, 6.295], [1.435, 6.355, 9.059], [6.373, 6.744, 11.45], [0.735, 9.336, 5.329], [3.068, 8.394, 9.814], [7.03, 5.738, 12.604], [9.304, 1.963, 7.535], [8.253, 1.398, 10.658], [8.743, 6.346, 7.72], [9.842, 10.011, 7.642], [4.826, 6.918, 11.583], [4.4, 3.028, 5.382], [10.281, 4.484, 13.137], [3.531, 5.275, 6.776], [5.061, 3.479, 9.915], [3.041, 2.095, 11.114], [7.236, 1.981, 5.63], [2.794, 10.474, 6.294], [9.833, 9.723, 6.042], [7.792, 6.409, 5.192], [0.871, 10.293, 13.699], [2.387, 10.146, 13.112], [3.943, 6.858, 6.402], [9.664, 0.959, 9.899], [7.516, 4.09, 8.815], [1.491, 7.47, 12.587], [2.828, 7.73, 5.589], [3.059, 2.506, 7.417], [2.815, 0.906, 7.647], [7.537, 0.102, 11.399], [3.001, 5.416, 18.844], [6.234, 0.273, 19.247], [9.481, 7.092, 12.01], [0.075, 7.92, 17.811], [0.506, 5.563, 23.378], [2.24, 2.833, 20.178], [5.39, 8.338, 16.097], [0.657, 1.604, 19.564], [2.257, 8.227, 22.273], [7.505, 5.564, 23.378], [1.918, 0.233, 18.98], [5.394, 4.087, 16.133], [7.507, 6.816, 21.794], [5.277, 6.727, 17.43], [9.255, 8.227, 22.276], [7.63, 8.409, 17.626], [7.504, 4.092, 21.99], [5.753, 2.976, 22.28], [0.505, 9.342, 21.99], [9.254, 4.416, 23.805], [7.507, 0.311, 23.384], [7.503, 1.565, 21.802], [2.734, 3.849, 16.278], [0.506, 0.31, 23.384], [5.76, 9.664, 23.805], [2.256, 4.414, 23.807], [1.642, 5.061, 17.334], [0.465, 2.885, 18.063], [7.508, 9.344, 21.987], [5.693, 8.324, 20.114], [9.444, 4.169, 18.468], [7.393, 5.754, 15.937], [5.75, 1.608, 23.756], [1.9, 6.679, 16.287], [2.254, 6.856, 23.745], [0.482, 7.328, 19.682], [5.755, 6.859, 23.748], [4.004, 5.563, 23.376], [6.077, 5.257, 14.451], [4.002, 4.09, 21.988], [9.253, 9.662, 23.808], [9.257, 1.606, 23.756], [4.302, 7.063, 19.223], [9.242, 8.197, 20.193], [6.461, 5.052, 17.699], [2.253, 1.604, 23.758], [7.451, 1.857, 19.633], [5.753, 4.418, 23.802], [4.007, 3.75, 19.617], [5.248, 6.96, 14.56], [4.022, 8.842, 18.004], [2.253, 2.973, 22.283], [0.505, 6.815, 21.792], [4.006, 6.816, 21.792], [2.258, 9.661, 23.803], [8.875, 0.384, 19.364], [9.258, 6.857, 23.75], [4.269, 2.681, 17.978], [8.202, 5.816, 18.416], [0.505, 1.563, 21.801], [2.386, 8.001, 20.046], [0.382, 5.435, 19.201], [9.253, 2.975, 22.281], [8.963, 7.017, 16.83], [4.002, 1.564, 21.8], [5.758, 8.227, 22.273], [2.913, 5.79, 13.832], [4.008, 0.311, 23.383], [4.01, 9.343, 21.989], [9.289, 2.905, 20.14], [7.62, 9.212, 19.388], [0.505, 4.09, 21.99], [3.272, 4.66, 11.509], [8.346, 8.623, 13.633], [7.579, 3.254, 18.125], [5.706, 2.792, 20.237], [5.416, 5.284, 19.467], [4.893, 3.948, 13.463], [3.611, 7.998, 13.122], [1.981, 8.867, 16.721], [4.029, 10.319, 19.623], [5.036, 10.045, 12.279], [10.156, 5.154, 16.687], [0.717, 6.058, 14.249], [0.725, 2.754, 12.122], [3.702, 8.895, 15.275], [4.197, 1.737, 15.372], [6.86, 9.101, 15.054], [3.807, 1.3, 13.248], [2.428, 3.153, 13.473], [9.484, 7.349, 14.946], [8.927, 4.915, 11.579]]}, "structure_after_r2SCAN": {"cell_angstrom": [10.5, 10.5, 29.0], "elements": "O O O Si O Si O Si O O O Si Si O Si O Si O O Si O O O Si Si O O O Si Si O Si O Si O Si O Si O Si O O Si O Si O O O O Si O O O O O O O O O O Si O Si O Si O O O O O Si O O O O O Hf O Hf Hf Hf Hf O O O O Hf O O Hf O O Hf O O Hf O O Hf O O O Hf O O O O Hf O Hf Hf O O O Hf O Hf O Hf O Hf O O Hf O O O O O O O O O O Hf Hf O Hf O Hf O O Hf O O Y O O O O Dy Y Dy O O Y Y O O O Dy O O Dy", "tags": "00010110010111000001011011011100011010101001101101001010110000110101000111112111221121212222221222112111212122122211121211122221211211212212211211111111111111111111", "positions_angstrom": [[5.747, 2.725, 7.536], [1.735, 3.892, 5.567], [0.318, 4.396, 7.714], [6.315, 2.992, 9.0], [6.294, 5.914, 7.396], [3.492, 3.51, 10.312], [2.576, 4.105, 9.117], [0.259, 4.372, 6.086], [9.318, 0.576, 5.305], [0.374, 1.198, 13.48], [5.131, 6.697, 5.3], [0.294, 8.056, 11.738], [1.121, 4.787, 9.068], [0.921, 9.586, 15.126], [8.843, 1.992, 5.966], [10.344, 5.91, 5.683], [7.461, 5.685, 8.498], [9.013, 8.357, 5.945], [1.593, 8.544, 7.669], [6.268, 9.579, 11.187], [6.5, 4.325, 5.345], [5.731, 9.152, 9.687], [10.359, 9.352, 12.679], [5.953, 2.95, 5.947], [1.653, 7.958, 9.181], [7.021, 8.209, 11.769], [3.918, 0.04, 8.532], [0.228, 4.245, 10.281], [3.434, 4.363, 13.016], [4.311, 8.983, 8.887], [9.634, 3.344, 5.476], [9.035, 6.769, 6.147], [1.346, 0.962, 8.338], [4.4, 2.718, 16.075], [8.666, 2.632, 11.575], [6.416, 5.857, 5.766], [0.574, 8.575, 10.22], [2.049, 9.017, 6.187], [7.058, 1.708, 9.595], [10.226, 0.905, 8.369], [7.216, 6.318, 9.972], [4.352, 7.884, 7.639], [3.193, 3.701, 6.295], [1.367, 6.386, 9.093], [6.431, 6.704, 11.385], [0.735, 9.336, 5.329], [3.108, 8.378, 9.807], [7.127, 5.668, 12.474], [9.304, 1.963, 7.535], [8.266, 1.394, 10.65], [8.743, 6.346, 7.72], [9.842, 10.011, 7.642], [4.882, 6.848, 11.466], [4.4, 3.028, 5.382], [10.393, 4.444, 13.024], [3.531, 5.275, 6.776], [5.088, 3.496, 9.907], [3.0, 2.106, 10.935], [7.236, 1.981, 5.63], [2.794, 10.474, 6.294], [9.833, 9.723, 6.042], [7.792, 6.409, 5.192], [0.955, 10.233, 13.661], [2.437, 10.078, 12.99], [3.943, 6.858, 6.402], [9.68, 0.97, 9.898], [7.516, 4.09, 8.815], [1.55, 7.4, 12.496], [2.828, 7.73, 5.589], [3.059, 2.506, 7.417], [2.815, 0.906, 7.647], [7.584, 0.063, 11.355], [3.249, 5.041, 18.644], [6.481, -0.091, 18.977], [9.532, 7.068, 11.858], [0.26, 7.662, 17.578], [0.785, 5.136, 23.057], [2.534, 2.401, 19.86], [5.511, 8.125, 15.927], [0.941, 1.26, 19.219], [2.536, 7.801, 21.952], [7.784, 5.137, 23.057], [2.167, -0.142, 18.584], [5.691, 3.775, 15.871], [7.785, 6.389, 21.473], [5.497, 6.386, 17.155], [9.534, 7.8, 21.955], [7.816, 8.063, 17.386], [7.782, 3.665, 21.669], [6.031, 2.55, 21.959], [0.783, 8.916, 21.669], [9.533, 3.989, 23.484], [7.786, -0.115, 23.063], [7.782, 1.139, 21.481], [3.067, 3.636, 16.015], [0.784, -0.116, 23.063], [6.039, 9.238, 23.484], [2.534, 3.987, 23.486], [1.925, 4.776, 17.091], [0.773, 2.553, 17.732], [7.787, 8.918, 21.666], [5.954, 7.944, 19.823], [9.718, 3.802, 18.103], [7.614, 5.508, 15.685], [6.029, 1.181, 23.435], [2.172, 6.48, 16.245], [2.532, 6.429, 23.424], [0.74, 6.97, 19.38], [6.034, 6.432, 23.426], [4.283, 5.137, 23.055], [6.21, 5.098, 14.261], [4.281, 3.664, 21.666], [9.532, 9.236, 23.487], [9.536, 1.179, 23.435], [4.548, 6.698, 18.928], [9.491, 7.803, 19.898], [6.733, 4.72, 17.438], [2.532, 1.177, 23.437], [7.722, 1.491, 19.289], [6.032, 3.991, 23.481], [4.288, 3.386, 19.33], [5.418, 6.813, 14.359], [4.305, 8.543, 17.765], [2.532, 2.547, 21.962], [0.784, 6.388, 21.471], [4.284, 6.39, 21.471], [2.537, 9.235, 23.482], [9.123, 0.008, 19.045], [9.536, 6.43, 23.429], [4.552, 2.345, 17.684], [8.474, 5.448, 18.151], [0.784, 1.137, 21.48], [2.649, 7.649, 19.734], [0.624, 5.089, 18.886], [9.532, 2.549, 21.96], [9.175, 6.733, 16.624], [4.281, 1.138, 21.479], [6.037, 7.801, 21.952], [3.041, 5.726, 13.75], [4.286, -0.116, 23.062], [4.289, 8.917, 21.668], [9.578, 2.527, 19.794], [7.87, 8.852, 19.142], [0.784, 3.664, 21.669], [3.241, 4.648, 11.428], [8.414, 8.533, 13.565], [7.851, 2.904, 17.797], [5.989, 2.416, 19.922], [5.682, 4.924, 19.183], [4.97, 3.855, 13.256], [3.668, 7.934, 12.996], [2.167, 8.751, 16.636], [4.32, 9.969, 19.402], [5.064, 9.977, 12.151], [10.434, 4.886, 16.366], [0.87, 5.939, 14.168], [0.774, 2.68, 12.061], [3.82, 8.717, 15.115], [4.43, 1.49, 15.078], [6.938, 9.028, 14.952], [3.862, 1.216, 13.01], [2.503, 3.084, 13.366], [9.63, 7.228, 14.775], [9.037, 4.89, 11.493]]}, "notes_on_the_results": {"known_limit": "Where our DFT code holds a lanthanide's 4f shell in the core, it uses pslibrary's PAW files with an added f projector. That projector was set by agreement with VASP, so a repeat in VASP isn't wholly independent. "}, "run_times": ["melt and quench of 2 cells with the learned potential PET-MAD, 64 runs (164 atoms): 2,441 to 5,552 s each on 4 vCPUs (AMD EPYC, Intel Xeon).", "r²SCAN relaxation in our DFT code, 128 runs (164 atoms): 108 to 2,228 s each on 16 vCPUs (AMD EPYC, Intel Xeon).", "HSE06 single point in our DFT code, 4 runs (164 atoms): 458 to 1,429 s each on 16 vCPUs (AMD EPYC, Intel Xeon)."]}